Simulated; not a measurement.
{"formula": "Sr2YCu2AlO7", "space_group": "Ima2", "property": "band gap and magnetic moments under pressure", "method": {"name": "r²SCAN, from cells of slightly less and more volume with the shape and atoms relaxed, at 0 K", "program": "dft", "known_error": "In our tests of r²SCAN on nine mostly stiff crystals without moments, the gap's dE/d ln V was on average 1.0 eV from the measured one and its dE/dP 7 meV per GPa, though a soft crystal's error per GPa can be many times that, and those tests say nothing of a magnet's slopes."}, "notes": ["The remaining notes are on the crystal's structure and ground state.", "A non-collinear magnetic order, of which none was calculated, may be lower.", "r²SCAN can choose the wrong magnetic order, or give one to a crystal that really has none."], "caution": "Some of these results are doubtful; see the notes after them.", "structure": {"cell": {"a": 22.528, "b": 5.487, "c": 5.359}, "sites": [["Sr", "8c", 0.1528, 0.0173, 0], ["Y", "4a", 0, 0, 0.0027], ["Cu", "8c", 0.0729, -0.0006, 0.5035], ["Al", "4b", 0.25, 0.5742, 0.9665], ["O", "4b", 0.25, 0.6476, 0.6407], ["O", "8c", 0.0626, 0.2451, 0.249], ["O", "8c", 0.0659, 0.7459, 0.2578], ["O", "8c", 0.1799, 0.0514, 0.5239]], "relaxed_in": "r²SCAN", "starting_structure": "a calculated one from the Materials Project"}, "values": {"gap_slope_with_pressure_meV_per_GPa": 1.1, "gap_slope_with_log_volume_eV": -0.14, "least_direct_gap_slope_with_log_volume_eV": -0.23, "log_moment_slope_with_log_volume": 0.2, "hydrostatic_bulk_modulus_GPa": 123}, "ground_state": {"method": "r²SCAN", "program": "dft", "energy_above_hull_meV_per_atom": 7, "band_gap_eV": 0.47, "magnetic_order": "antiferromagnetic"}, "notes_on_the_results": {"notes": ["With 2% less and more volume (steps of 0.02 in ln V), and the shape and atoms relaxed, in the same magnetic order, the pressure changes by +2.63 and −2.31 GPa, which is a bulk modulus of 123 GPa. Each 1% of volume changes a by 0.51%, b by 0.26% and c by 0.23%.", "The r²SCAN gap changes by +6 meV when squeezed and by 0 meV when stretched, so dE/d ln V is −0.14 eV and dE/dP is 1.1 meV per GPa. The two sides differ, so that slope is rough.", "The least direct gap changes by +4 meV when squeezed and by −5 meV when stretched, so its dE/d ln V is −0.23 eV and its dE/dP is 1.9 meV per GPa.", "The integral of the spin density's size, which is 0.11 μB per atom, changes by −0.37% when squeezed and by +0.41% when stretched, so d ln m/d ln V is 0.20.", "A slope of under 1 eV in the volume is within the method's error, so even its sign is unsure.", "The remaining notes are on the crystal's structure and ground state.", "Without a U, the gap in r²SCAN of a compound with moments on an open d shell can be several times too narrow."]}, "run_times": {"this_property": ["r²SCAN relaxation in a fixed cell, 6 runs (26 atoms, 147 k-points, spin-polarised): from 38 s (1 step) to 3.5 min (5 steps) on 16 vCPUs, summing to 13 min.", "r²SCAN single point with band energies, 3 runs (26 atoms, 147 k-points, bands at 44 k-points, spin-polarised): 44 to 58 s each on 16 vCPUs (AMD EPYC), summing to 2.6 min.", "Together these used 4.2 vCPU-hours."]}}